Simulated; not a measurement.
{"formula": "Sr3(PO4)2", "space_group": "R-3m", "property": "point defect", "of": {"defect": "F on O's site", "site": ["O", "6c", 0, 0, 0.3294]}, "method": {"name": "DD-RSH-CAM supercell at one k-point, with the atoms held where r²SCAN left them after a search in PBEsol, and corrected for its size", "program": "VASP 6.6.1, with our DFT code for the band gap and the permittivities, and pydefect 0.10.1 for the correction", "known_error": "Seventeen donors' levels were 0.19 eV from measured ones on average, but the six deeper than 0.1 eV were 0.4 off and the worst 1.7."}, "notes": ["A charge more negative than −1 would be unusual for this defect, and isn't counted. Its last electrons may be trapped on the host's atoms beside it.", "Only the nearest neighbours are listed, so longer bonds may be left out.", "In our tests on nine oxides of Zn, Cd or main-group metals, DD-RSH-CAM's gap was always wider than the measured one, by 0.7 eV on average. So this gap may be too wide, and levels may lie nearer one edge or both than is given.", "The remaining notes are on the crystal's structure and ground state.", "The gap in r²SCAN is typically 20 to 30% too narrow, by our tests."], "caution": "Some of these results are doubtful; see the notes after them.", "structure": {"cell": {"a": 5.391, "c": 19.821}, "sites": [["Sr", "3a", 0, 0, 0], ["Sr", "6c", 0, 0, 0.2066], ["P", "6c", 0, 0, 0.4067], ["O", "6c", 0, 0, 0.3294], ["O", "18h", 0.156, 0.844, 0.5668]], "relaxed_in": "r²SCAN", "starting_structure": "a measured one from the Crystallography Open Database"}, "values": {"host_band_gap_eV": 9.58, "stable_charges": [1, -1], "further_charges_may_be_stable": true, "transition_levels": [{"charges": "+1/-1", "above_valence_band_eV": 6.62, "below_conduction_band_eV": 2.96}]}, "ground_state": {"method": "r²SCAN", "program": "our DFT code", "energy_above_hull_meV_per_atom": 0, "magnetic_order": "none"}, "notes_on_the_results": {"notes": ["Charges from +1 to −3 were calculated, in a supercell of 78 atoms whose images lie 10.6 Å apart. There, at one mean-value k-point, away from Γ, VASP relaxed 19 defect structures with PBEsol, and then, with r²SCAN, the best at each charge that the defect held. A relaxation stops, often at its first step in the second functional, once it is predicted to gain under 4 meV more in the first or 8 meV in the second, and that gain is counted. One that runs out of steps may have up to 50 meV left. The size correction (after Kumagai and Oba) uses a static permittivity of 8.3 to 19.8 by axis. Of two sites it is on the one that is lowest at a charge of +1, by 0.27 eV in PBEsol. Its other charges were started only there, and on another site its levels may differ.", "VASP then ran DD-RSH-CAM on five of the defect's structures and on the perfect cell, with the atoms held. Those are the states that were stable in r²SCAN or might become so, and the hybrid hasn't tested any other charge. The valence-band top is the perfect cell's highest level, moved by r²SCAN's step from its k-point to the true top, and the gap of 9.6 eV is DD-RSH-CAM's by our DFT code. DD-RSH-CAM's share of exact exchange falls from 100% at short range to 34% at long range, which is the inverse of the crystal's electronic permittivity, and is half way between at 0.3 Å.", "The study in r²SCAN has these doubts. At a charge of −3, but for the move of the conduction-band bottom to HSE06's, electrons are bound hardly more deeply than in the perfect crystal, if at all, and may lie on the host. So that charge isn't counted. Whether a charge more negative than −1 is stable isn't known, since that turns on an energy that this method can't give. The hybrid ran only on its structures, so a level beside a charge of −3 isn't settled here either.", "As the Fermi level rises through the gap, the defect's charge seems to go from +1 to −1, then −3. (+1/−1) lies 6.62 eV above the valence-band top and 2.96 eV below the conduction-band bottom. It takes more than one electron at once (negative U), and there the charge 0 lies 0.76 eV higher. (−1/−3) isn't settled, and came out 8.46 eV above the valence-band top and 1.12 eV below the conduction-band bottom. It takes more than one electron at once (negative U), and there the charge −2 lies 0.57 eV higher.", "Counting from the valence-band top, the study from r²SCAN's energies, in HSE06's gap of 7.4 eV, has (+1/−1) at 4.94 eV; (−1/−3) at 6.85 eV. That puts (+1/−1) 2.50 eV and (−1/−3) 0.58 eV below HSE06's conduction-band bottom. Not all of that study's levels are settled.", "At a charge of +1, it has 1 P at 1.63 Å, where O had 1 P at 1.53 Å. At a charge of −1, it has 3 Sr at 2.28 to 2.74 Å, 2 P at 2.43 to 2.48 Å and 3 O at 2.53 Å, where O had 1 P at 1.53 Å and 1 Sr at 2.44 Å, and lies 1.1 Å off the site. At a charge of −3, it has 3 Sr at 2.28 to 2.68 Å, 2 P at 2.34 to 2.52 Å and 4 O at 2.52 to 2.69 Å, where O had 1 P at 1.53 Å, 1 Sr at 2.44 Å and 1 O at 2.52 Å, and lies 1.1 Å off the site, and one P atom has moved 0.8 Å off its site.", "At a charge of −3, DD-RSH-CAM leaves a force of 1.3 eV/Å, net of any in the perfect cell, on an atom, so that state might gain up to some tenths of an eV by relaxing."]}, "run_times": {"this_property": ["Our DFT code, r²SCAN DFPT permittivity and Born charges with their ground state (13 atoms, 108 k-points, further k-points of its own for the field's response): 9 s on 16 vCPUs (AMD EPYC).", "Our DFT code, RPA@r²SCAN dielectric matrix at one q-point with its ground state (13 atoms, 4 k-points, 694 empty bands, 150 eV screening cutoff): 8 s on 16 vCPUs (AMD EPYC).", "Our DFT code, DD-RSH-CAM single point (13 atoms, 36 k-points): 19 s on 16 vCPUs (AMD EPYC).", "Our DFT code, DD-RSH-CAM's screened stand-in single point with band energies (13 atoms, 36 k-points, bands at 3 k-points): 21 s on 16 vCPUs (AMD EPYC).", "Our DFT code, r²SCAN single point (13 atoms, 108 k-points): 6 s on 4 vCPUs (AMD EPYC).", "Our DFT code, HSE06 single point with band energies (13 atoms, 36 k-points, bands at 3 k-points): 30 s on 16 vCPUs (AMD EPYC).", "Our DFT code, r²SCAN single point with band energies (13 atoms, 128 k-points, bands at 4 k-points): 10 s on 4 vCPUs (AMD EPYC).", "Our DFT code, r²SCAN DFPT Γ-point phonons, permittivity and Born charges with their ground state (13 atoms, 108 k-points, further k-points of its own for the field's response): 18 s on 16 vCPUs (AMD EPYC).", "pydefect, finite-size charge corrections, 24 runs: 2 to 3 s each on 4 vCPUs (AMD EPYC), summing to 58 s.", "Its runs, timed or not, include those on the perfect crystal, and the semilocal search for the defect's structures."]}}